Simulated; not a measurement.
{"formula": "Y2Pt3AuSi4", "space_group": "P-4m2", "property": "optical response and colour of a metal", "method": {"name": "r²SCAN", "program": "dft", "known_error": "In our tests on 21 metals, its reflectance near 633 nm missed the measured one by 4 percentage points in the median, but by 19 to 28 in copper, TiN and AuAl₂, and in an earlier test by 38 in VN."}, "notes": ["The spectrum is that of independent particles, without local fields or spin–orbit coupling. The free electrons' damping isn't calculated, but taken as 0.1 eV. The transitions between bands are smeared by 0.1 eV, and their lifetimes, which would smooth peaks and dips, are left out.", "A reflectance is a flat surface's at normal incidence, and the colour is that of its mirror reflection in daylight. They and ε are means over polarisations. The film is free-standing and has that mean ε, and the sunlight is AM1.5G. The sphere is far smaller than the wavelength, and a value for a range is a mean over photon energy.", "The lowest plasmon is taken as the first energy at which ε₁ rises through zero with an ε₂ under 2, or under 5 if that zero is sharp. The strongest peak of energy loss can lie far higher. Over 8 eV ε₁ often grazes zero, so the plasmon can be many eV wide, and another zero could have counted. Its energy hasn't been tested against measurement."], "structure": {"cell": {"a": 4.206, "c": 9.87}, "sites": [["Y", "2g", 0, 0.5, 0.2544], ["Pt", "1a", 0, 0, 0], ["Pt", "2g", 0, 0.5, 0.6207], ["Au", "1b", 0.5, 0.5, 0], ["Si", "1c", 0.5, 0.5, 0.5], ["Si", "1d", 0, 0, 0.5], ["Si", "2g", 0, 0.5, 0.8609]], "relaxed_in": "r²SCAN", "starting_structure": "a calculated one from the Alexandria database"}, "values": {"unscreened_plasma_energy_of_free_electrons_eV": 5.29, "least_unscreened_plasma_energy_over_polarisations_eV": 4.14, "polarisation_of_plasmon_and_onset": "across c", "lowest_plasmon_eV": 18.32, "interband_onset_eV": null, "reflectance_percent": {"450 nm": 39, "550 nm": 39, "633 nm": 47, "650 nm": 49}, "permittivity_at_633_nm": {"ε1": -2.1, "ε2": 11}, "interband_ε2": {"0.5 eV": 36, "0.75 eV": 25, "1 eV": 18, "1.25 eV": 19, "1.5 eV": 18, "2 eV": 10, "3 eV": 12, "5 eV": 8.1}, "plasmonic_quality_−ε1/ε2_at_633_nm": 0.19, "colour_CIELAB": {"L*": 70, "a*": 6, "b*": 1, "C*": 7}, "sunlight_absorbed_by_an_opaque_piece_percent": 44, "daylight_through_a_10_nm_film_percent": 41, "width_of_hyperbolic_range_eV": 0.0, "absorption_of_a_small_sphere_in_water_um2_per_um3": {"400 to 700 nm": 19, "700 to 1350 nm": 7.6}, "mean_interband_ε2_from_800_to_2500_nm": 22}, "ground_state": {"method": "r²SCAN", "program": "dft", "energy_above_hull_meV_per_atom": 0, "magnetic_order": "none"}, "notes_on_the_results": {"notes": ["The free electrons' plasma energy is 5.29 eV (5.8 across c and 4.1 along c). The plasmon is given for light polarised across c, where the crystal conducts best. That polarisation's ε₁ first rises through zero at 1.99 eV, but with an ε₂ of 9.7 that is too damped to count as a plasmon. The lowest zero that is sharp, or has little loss, is the plasmon at 18.32 eV.", "Up to 8 eV, the mean ε₂ of the transitions between bands has a local peak of 12 at 3.0 eV. For light polarised across c, the ε₂ of the transitions between bands is already over 1 at 0.3 eV, the lowest energy that is looked at, so no onset is given. A clear window, in which it stays under 1 just above the plasmon, is looked for only where the plasmon lies under 5 eV.", "At 633 nm, by axis, ε is −0.20 + 9.7i across c and −5.9 + 13i along c. Depending on the polarisation, it reflects 42% across c and 58% along c, a contrast of 16 points.", "The absorption of a small sphere of it in water has no strong, clear peak between 0.5 and 5 eV, but rises to 55 μm² per μm³ by 5 eV. The sphere's plasmon needs ε₁ near −3.5 and a small ε₂.", "From 5.23 eV to 6.09 eV, ε₁ is negative for one polarisation and positive for another, and that is the widest of several such stretches. But to count as hyperbolic it has to be larger in size than ε₂ in both, and no such range is 0.05 eV wide. Within that stretch it comes nearest at 5.74 eV, where ε is 0.95 + 6.7i across c and −1.0 + 7.0i along c."]}, "run_times": {"this_property": ["r²SCAN single point with independent-particle optics (10 atoms, 384 k-points, 77 empty bands, k·p interpolation between the k-points): 30 min on 4 vCPUs (AMD EPYC)."]}}